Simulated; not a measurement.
{"what": "The passage of one W atom through graphene with a 21.8° tilt boundary of pentagons and heptagons.", "series": ["Metals through graphene with a 21.8° tilt boundary of pentagons and heptagons (the metal changes)", "W through openings in graphene (the opening changes)"], "method": "Plane-wave PAW DFT in our DFT code, with a smooth cutoff about 390 eV, Gaussian smearing of 0.05 eV, a dipole correction and a search for lower electronic states at each minimum and top. Structures, and every value that names no other method, are from r²SCAN+rVV10 on a shifted 2×2 k-mesh, at its own lattice constant. The values of HSE06+rVV10, rev-vdW-DF2, RPBE are single points at those structures, and not their own minima or saddles. HSE06's rVV10 has our DFT code's own fitted damping. RPBE has no dispersion. Each value under energies includes the change that r²SCAN+rVV10 gave on a shifted 4×4 k-mesh. The periodic cell is neutral, with one guest, and the sheet free-standing, with no substrate, metal film or field. Energies are static, with no zero-point or thermal terms, and with collinear spin and no spin–orbit coupling.", "search": "The learned potential PET-MAD-S 1.6 proposed the structures: it dropped the atom on up to ten spots of each face (or of one, where they're alike) and put it at 16 random places in the sheet, all within 2.3 Å of the defect's middle, and relaxed 15 ways through, of which 2 had their minima relaxed in DFT. The minima and tops given here were then relaxed in r²SCAN+rVV10, with every atom free and the cell fixed, the tops by a climbing elastic band. The atom was also dropped into the widest channel in r²SCAN+rVV10 itself. The path is the lowest over all those hops, which may be joined through copies by symmetry. Hops that looked far lower than the highest weren't climbed. No path was tried on which the atom stays behind in place of one of the sheet's, so a lower route may exist.", "lab_check": "The barriers are unchecked, as we found no measured one for a metal's passage through a known opening. Against related measurements, mostly on supported sheets or bulk crystals, r²SCAN+rVV10 missed two of our marks. Taking a top under the free atom's energy plus 0.3 eV as passable, it gave 4 of 5 reported outcomes (3 of them inferred with DFT's help), but not the only one that was blocked, Au at bilayer silica. For K on graphene it gave a binding 46% (0.46 eV) stronger, and a height just over 7% lower, than those on graphite, against marks of 25% and 7%. It met our marks on 6 bond lengths in graphene's holes (1.2% off on average; 4 are EXAFS fits of N-doped carbon powders) and on adatoms' sites and magnetism (5 of 6 right, but not Co's site).", "known_errors": "The search can miss a lower path or minimum. A second one, with other random starts and twice the effort, moved 5 of 58 random cases' barriers by over 0.1 eV: one down by 0.4 eV (53%), and four up by 8 to 14%. Another learned potential led DFT to a barrier over 0.1 eV lower in 2 of 27 (by 4 to 5%), and to such a deeper minimum in 1 of 28 (by 7% of its binding). Cells about twice as large moved 10 barriers by 0.05 eV on average (1.5% of their mean, but 45% of the smallest), and their binding energies by up to 7%, though the cases that depend most on the k-mesh weren't among them. In 4 cases VASP, on the same structures, differed by up to 0.02 eV in the barrier (at most 8%) and up to 0.13 eV in the binding energy (29% of that one).", "definitions": "A minimum counts if the guest has pulled none of the sheet's atoms from its place and lies within 3.1 Å of the defect's axis, or else only where no other was found. A landing is the lowest such one that an atom dropped from that side relaxed into, which can lie within the sheet, or at which the proposed paths stopped at over 0.5 Å from the middle on that side, if the way from there has the same top. A barrier is the path's top over that landing, so it leaves out the energy to get away again afterwards. The binding energy is the free atom's and the empty sheet's, less that of the deepest minimum that counts, which needn't lie on the path. A height is over the sheet's middle plane, as that lies about the atom. The solid metal is bcc W.", "empty_sheet": {"cell": "C96", "unstrained_lattice_constant_A": 2.455, "faces_are_alike": true, "widest_straight_channel_radius_to_the_nuclei_A": 1.54, "buckling_A": 0.11, "cell_moment_muB": {"r²SCAN+rVV10": 0.0, "HSE06+rVV10": 0.0, "rev-vdW-DF2": 0.0, "RPBE": 0.0}, "work_function_of_the_upper_face_eV": 4.41, "about": "The cell holds two opposed boundaries, 9.7 Å apart, and its sides were relaxed before the guest came."}, "free_atom_moment_muB": {"r²SCAN+rVV10": 6.0, "HSE06+rVV10": 6.0, "rev-vdW-DF2": 6.0, "RPBE": 6.0}, "outcome": "In r²SCAN+rVV10 the cell's moment is 4 μB at the upper landing and 1 at the top, so the barrier assumes that the spin changes freely on the way.", "energies": {"barrier_from_above_eV": {"r²SCAN+rVV10": 2.94, "HSE06+rVV10": 3.38, "rev-vdW-DF2": 2.43, "RPBE": 2.42}, "binding_energy_eV": {"r²SCAN+rVV10": 1.17, "HSE06+rVV10": 1.19, "rev-vdW-DF2": 1.4, "RPBE": 0.62}, "top_over_the_free_atom_eV": {"r²SCAN+rVV10": 1.77, "HSE06+rVV10": 2.19, "rev-vdW-DF2": 1.03, "RPBE": 1.8}, "deepest_minimum_over_the_solid_metal_eV": {"r²SCAN+rVV10": 7.19}, "top_over_the_solid_metal_eV": {"r²SCAN+rVV10": 10.13}, "deepest_minimum_over_an_adatom_on_the_perfect_sheet_eV": {"r²SCAN+rVV10": -0.58, "HSE06+rVV10": -0.63, "rev-vdW-DF2": -0.72, "RPBE": -0.56}, "top_over_an_adatom_on_the_perfect_sheet_eV": {"r²SCAN+rVV10": 2.36, "HSE06+rVV10": 2.74, "rev-vdW-DF2": 1.71, "RPBE": 1.85}}, "agreement": {"barrier_from_above": "The 4 functionals span 0.96 eV (33% of r²SCAN+rVV10's value), and agree on the sign.", "binding_energy": "The 4 functionals span 0.78 eV (67% of r²SCAN+rVV10's value), and agree on the sign.", "top_over_the_free_atom": "The 4 functionals span 1.16 eV (66% of r²SCAN+rVV10's value), and agree on the sign."}, "rates": {"about": "log₁₀ of the passages a second of an atom at the upper landing, by Arrhenius's law with an assumed, and not calculated, attempt frequency of 10¹³ per second. It leaves out getting away on the far side, and the atom's leaving by easier ways.", "at_100_C": {"r²SCAN+rVV10": -26.7, "HSE06+rVV10": -32.7, "rev-vdW-DF2": -19.8, "RPBE": -19.7, "spread_in_decades": 13.0}, "at_400_C": {"r²SCAN+rVV10": -9.0, "HSE06+rVV10": -12.3, "rev-vdW-DF2": -5.2, "RPBE": -5.1, "spread_in_decades": 7.2}}, "landing_from_above": {"height_A": 2.03, "nearest_neighbours_A": {"C": [2.25, 2.25, 2.43, 2.43, 2.56]}, "guest_hirshfeld_moment_muB": 4.11, "guest_bader_charge_e": 0.64, "largest_move_of_a_sheet_atom_A": 0.1, "cell_moment_muB": {"r²SCAN+rVV10": 4.13, "HSE06+rVV10": 4.0, "rev-vdW-DF2": 4.04, "RPBE": 4.06}, "about_the_moments": "On the finer k-mesh r²SCAN+rVV10 gives the cell 4.5 μB, so these moments, and the splitting of any levels, come partly from the coarser one.", "work_function_of_the_upper_face_eV": 4.24}, "top_of_the_path": {"height_A": -0.24, "nearest_neighbours_A": {"C": [1.93, 1.95, 2.0, 2.09, 2.27, 2.31, 2.35]}, "guest_hirshfeld_moment_muB": 0.91, "guest_bader_charge_e": 1.78, "sheet_bonds_opened": ["C–C from 1.44 to 2.53 Å", "C–C from 1.49 to 3.01 Å"], "largest_move_of_a_sheet_atom_A": 1.34, "cell_moment_muB": {"r²SCAN+rVV10": 0.89, "HSE06+rVV10": 0.99, "rev-vdW-DF2": 0.64, "RPBE": 0.89}, "work_function_of_the_upper_face_eV": 4.36, "energy_of_bending_the_sheet_alone_eV": 11.47}, "path": {"about": "From above to below, in r²SCAN+rVV10, without the finer mesh. Energies count from the landing from above, and the images' include the smearing's entropy.", "steps": [{"minimum_eV": 0.0, "height_A": 2.03, "nearest_neighbours_A": {"C": [2.25, 2.25, 2.43, 2.43, 2.56]}}, {"hop": "a copy of another by symmetry", "top_eV": 1.56, "images_height_A": [2.03, 2.14, 1.76, 2.0, 2.21, 2.19, 1.85, 1.3, 1.19], "images_eV": [0.0, 0.09, 0.1, 0.17, 0.21, 0.42, 0.88, 1.57, 1.11], "images_cell_moment_muB": [4.1, 4.0, 4.0, 4.0, 6.0, 6.0, 4.0, 0.0, 2.0]}, {"minimum_eV": 1.1, "height_A": 1.18, "nearest_neighbours_A": {"C": [1.99, 2.01, 2.05, 2.12, 2.5, 2.52, 2.54]}}, {"hop": "a copy of another by symmetry", "top_eV": 2.95, "images_height_A": [1.18, 1.09, -0.24, -1.16, -1.24, -1.17, -2.11, -1.74, -2.03], "images_eV": [1.11, 1.24, 2.95, 1.99, 1.55, 1.18, 0.58, 0.12, 0.0], "images_cell_moment_muB": [2.0, 2.0, 0.9, 0.0, 0.0, 0.0, 4.1, 4.0, 4.1]}, {"minimum_eV": 0.0, "height_A": -2.03, "nearest_neighbours_A": {"C": [2.25, 2.25, 2.43, 2.43, 2.56]}}], "crosses_this_far_from_the_axis_A": 0.3}, "structures": {"about": "Cartesian positions in Å, from r²SCAN+rVV10, of the guest and of 24 of the sheet's atoms about its way.", "cell": [[13.051, 0.0, 0.0], [0.0, 19.346, 0.0], [0.0, 0.0, 14.0]], "empty": ["C -3.27 2.38 0.04", "C -2.78 1.10 0.05", "C -1.43 0.72 0.05", "C 0.95 1.38 0.04", "C -0.44 1.71 0.04", "C 1.84 2.52 0.03", "C -0.92 3.08 0.02", "C 3.74 -1.10 0.05", "C 3.26 2.38 0.04", "C 3.26 -2.38 0.04", "C -2.31 -3.41 0.02", "C 2.89 0.00 0.06", "C 1.50 0.00 0.05", "C 3.74 1.10 0.05", "C 1.84 -2.52 0.03", "C -0.44 -1.71 0.04", "C 0.95 -1.38 0.04", "C -0.92 -3.08 0.02", "C 0.00 -4.16 0.01", "C 1.38 -3.87 0.01", "C -1.43 -0.72 0.05", "C -3.64 0.00 0.06", "C -2.78 -1.10 0.05", "C -3.27 -2.38 0.04"], "landing_from_above": ["W -2.12 0.00 2.01", "C -3.28 2.39 -0.01", "C -2.80 1.11 -0.04", "C -1.42 0.72 0.00", "C 0.95 1.39 0.00", "C -0.42 1.73 0.00", "C 1.85 2.53 0.00", "C -0.91 3.09 0.00", "C 3.74 -1.11 -0.02", "C 3.26 2.38 -0.01", "C 3.26 -2.38 -0.01", "C -2.31 -3.42 0.00", "C 2.89 0.00 -0.02", "C 1.51 0.00 -0.01", "C 3.74 1.11 -0.02", "C 1.85 -2.53 0.00", "C -0.42 -1.73 0.00", "C 0.95 -1.39 0.00", "C -0.91 -3.09 0.01", "C 0.00 -4.17 0.01", "C 1.39 -3.87 0.01", "C -1.42 -0.72 0.00", "C -3.65 0.00 -0.04", "C -2.79 -1.11 -0.04", "C -3.28 -2.39 -0.01"], "top_of_the_path": ["W 0.04 -0.34 -0.10", "C -3.25 2.35 -0.38", "C -2.75 1.06 -0.23", "C -1.43 0.81 -0.61", "C 1.04 1.54 -0.99", "C -0.44 1.82 -0.89", "C 1.91 2.63 -0.79", "C -0.90 3.16 -0.73", "C 3.67 -1.10 -0.06", "C 3.32 2.41 -0.66", "C 3.19 -2.34 0.40", "C -2.40 -3.48 0.84", "C 2.94 0.03 -0.57", "C 1.66 0.20 -1.04", "C 3.81 1.12 -0.53", "C 1.81 -2.60 0.79", "C -0.55 -2.00 1.34", "C 0.83 -1.65 1.19", "C -1.01 -3.29 1.00", "C -0.04 -4.28 0.80", "C 1.37 -3.96 0.76", "C -1.43 -0.89 1.28", "C -3.54 0.01 0.32", "C -2.76 -1.07 0.88", "C -3.31 -2.37 0.81"]}, "run_times": ["relaxation with r²SCAN+rVV10 in our DFT code (2 atoms): 4 s on 8 vCPUs (AMD EPYC).", "starting structures, relaxed by the learned potential PET-MAD-S 1.6 (96 atoms): 95 s on 4 vCPUs (AMD EPYC).", "relaxation with r²SCAN+rVV10 in our DFT code (96 atoms): 37 s on 16 vCPUs (AMD EPYC).", "r²SCAN+rVV10 relaxations in our DFT code, with searches for lower electronic states, 9 runs (96 to 97 atoms): 43 to 1,428 s each on 16 vCPUs (AMD EPYC, Intel Xeon).", "a search for resting places and paths, by the learned potential PET-MAD-S 1.6 (97 atoms): 2,677 s on 8 vCPUs (AMD EPYC).", "r²SCAN+rVV10 climbing elastic band in our DFT code, with a search for lower electronic states at its top, 5 runs (97 atoms): 1,011 to 2,493 s each on 16 vCPUs (AMD EPYC).", "single points in our DFT code, with searches for lower electronic states, by r²SCAN+rVV10, rev-vdW-DF2, RPBE, 4 runs (1 to 97 atoms): 28 to 450 s each on 16 vCPUs (AMD EPYC).", "HSE06+rVV10 single point in our DFT code, started from r²SCAN+rVV10's, with searches for lower electronic states, 4 runs (1 to 97 atoms): 19 to 30 s each on one H200.", "single points in our DFT code, with searches for lower electronic states, by r²SCAN+rVV10 (96 atoms): 315 s on 16 vCPUs (AMD EPYC).", "r²SCAN+rVV10 relaxation of the solid metal in our DFT code (1 atoms): 7 s on 8 vCPUs (AMD EPYC)."]}